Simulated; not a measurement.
{"formula": "C5H5NO3SZn", "space_group": "P2_1/c", "property": "electric field gradients and quadrupole couplings", "method": {"name": "r²SCAN+rVV10", "program": "dft", "known_error": "In our tests on 74 crystals, 83 quadrupole couplings of various elements lay typically 10% from the measured ones, and within 25% four times in five, though small ones can be far off."}, "notes": ["The gradients are for atoms at rest. Vzz is the tensor's principal value of largest size. A coupling is the size of eQVzz/h, for the isotope's tabulated quadrupole moment Q (Stone, IAEA, INDC(NDS)-0833, 2021). A site's number counts its element's sites in the structure's order.", "Our tests had no ²H, and no ¹⁴N in a molecule. Where water or a CH₃, NH₃ or NH₄ group turns, a measured coupling is an average, and can be far smaller.", "The remaining notes are on the crystal's structure and ground state.", "The gap in r²SCAN+rVV10 is typically 20 to 30% too narrow, by our tests."], "caution": "Some of these results are doubtful; see the notes after them.", "structure": {"cell": {"a": 5.027, "b": 7.706, "c": 17.409, "beta": 96.29}, "sites": [["N", "4e", 0.2258, 0.0898, 0.3026], ["H", "4e", 0.1167, 0.0566, 0.7192], ["H", "4e", 0.1197, 0.0459, 0.863], ["H", "4e", 0.2496, 0.1158, 0.0821], ["H", "4e", 0.4008, 0.7566, 0.3279], ["H", "4e", 0.4284, 0.7351, 0.185], ["Zn", "4e", 0.2095, 0.0791, 0.4191], ["C", "4e", 0.0388, 0.4834, 0.6744], ["C", "4e", 0.038, 0.4889, 0.7539], ["C", "4e", 0.2426, 0.1069, 0.144], ["C", "4e", 0.4234, 0.1756, 0.2732], ["C", "4e", 0.4382, 0.1866, 0.1945], ["O", "4e", 0.1698, 0.6222, 0.07], ["O", "4e", 0.2529, 0.6673, 0.9367], ["O", "4e", 0.43, 0.2729, 0.4572], ["S", "4e", 0.2697, 0.7593, 0.015]], "relaxed_in": "r²SCAN+rVV10", "starting_structure": "a measured one from the Crystallography Open Database"}, "values": {"sites": {"N": {"Vzz_1e21_V_per_m2": -6.29, "asymmetry": 0.14, "Vzz_axis": "along c", "isotope": "14N", "quadrupole_coupling_size_MHz": 3.11, "highest_NQR_line_MHz": 2.44}, "H1": {"Vzz_1e21_V_per_m2": 2.78, "asymmetry": 0.08, "isotope": "2H", "quadrupole_coupling_size_MHz": 0.192, "highest_NQR_line_MHz": 0.148}, "H2": {"Vzz_1e21_V_per_m2": 2.77, "asymmetry": 0.05, "isotope": "2H", "quadrupole_coupling_size_MHz": 0.192, "highest_NQR_line_MHz": 0.146}, "H3": {"Vzz_1e21_V_per_m2": 2.75, "asymmetry": 0.03, "isotope": "2H", "quadrupole_coupling_size_MHz": 0.19, "highest_NQR_line_MHz": 0.144}, "H4": {"Vzz_1e21_V_per_m2": 2.82, "asymmetry": 0.04, "isotope": "2H", "quadrupole_coupling_size_MHz": 0.195, "highest_NQR_line_MHz": 0.148}, "H5": {"Vzz_1e21_V_per_m2": 2.76, "asymmetry": 0.08, "isotope": "2H", "quadrupole_coupling_size_MHz": 0.19, "highest_NQR_line_MHz": 0.147}, "Zn": {"Vzz_1e21_V_per_m2": -2.68, "asymmetry": 0.41, "isotope": "67Zn", "quadrupole_coupling_size_MHz": 7.92, "highest_NQR_line_MHz": 2.3}, "C1": {"Vzz_1e21_V_per_m2": 3.21, "asymmetry": 0.07}, "C2": {"Vzz_1e21_V_per_m2": 2.93, "asymmetry": 0.89}, "C3": {"Vzz_1e21_V_per_m2": 4.4, "asymmetry": 0.07}, "C4": {"Vzz_1e21_V_per_m2": 3.15, "asymmetry": 0.9}, "C5": {"Vzz_1e21_V_per_m2": 3.39, "asymmetry": 0.15}, "O1": {"Vzz_1e21_V_per_m2": 12.6, "asymmetry": 0.36, "isotope": "17O", "quadrupole_coupling_size_MHz": 7.82, "highest_NQR_line_MHz": 2.29}, "O2": {"Vzz_1e21_V_per_m2": 13.0, "asymmetry": 0.26, "isotope": "17O", "quadrupole_coupling_size_MHz": 8.04, "highest_NQR_line_MHz": 2.38}, "O3": {"Vzz_1e21_V_per_m2": 13.1, "asymmetry": 0.27, "isotope": "17O", "quadrupole_coupling_size_MHz": 8.08, "highest_NQR_line_MHz": 2.39}, "S": {"Vzz_1e21_V_per_m2": -21.2, "asymmetry": 0.02, "isotope": "33S", "quadrupole_coupling_size_MHz": 35.6, "highest_NQR_line_MHz": 17.8}}}, "ground_state": {"method": "r²SCAN+rVV10", "program": "dft", "energy_above_hull_meV_per_atom": 263, "magnetic_order": "none"}, "notes_on_the_results": {"notes": ["Among the atoms of N, Vzz lies along 2 different directions.", "By Löwdin's projections, N's p orbital along the axis of Vzz holds 1.59 electrons, and the two across it 1.21 each on average. These counts move charge from anions to cations, so they compare only between sites with like neighbours, and to about 0.03 electron. In our tests such counts followed large changes of a gradient, but not always those of about 10%.", "Where the asymmetry is near 1, Vzz's sign and axis say little.", "The remaining notes are on the crystal's structure and ground state.", "Its volume ends 9% smaller and its cell's b ends 12% shorter than in the measured structure from which it began. The calculation leaves out thermal and zero-point expansion."]}, "run_times": {"this_property": ["r²SCAN+rVV10 single point with electric field gradients (64 atoms, 75 k-points): 37 s on 16 vCPUs (AMD EPYC).", "r²SCAN+rVV10 single point (64 atoms, 75 k-points): 46 s on 16 vCPUs (AMD EPYC).", "Together these used 22 vCPU-minutes."]}}